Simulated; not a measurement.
{"formula": "Ca7SnGe2N2", "space_group": "Cmmm", "property": "Bader charges", "method": {"name": "r²SCAN, with Bader's analysis of the density", "program": "our DFT code", "known_error": "In our tests on over 100 crystals, our DFT code's and VASP's mean charges of an element differed by 0.01 e in the median, and by about 0.3 e at most, in perchlorates, where our DFT code's match a calculation with all the electrons."}, "notes": ["A Bader charge is not an oxidation state: in a salt it's usually smaller, and in an alloy it also counts how the atoms share the space.", "Our own script averages the atoms' charges, and gives any maximum of the density on a bond between two like atoms of a non-metal or metalloid to those atoms.", "Electrons between the atoms, as in an electride, count as an atom's unless the density has a maximum there.", "The values leave out spin–orbit coupling."], "values": {"mean_charges_e": {"Ca": 1.35, "Sn": -2.46, "Ge": -1.44, "N": -2.05}, "mean_basin_volumes_Å3": {"Ca": 14.7, "Sn": 52.2, "Ge": 39.6, "N": 19.9}}, "structure": {"cell": {"a": 4.781, "b": 23.637, "c": 4.848}, "sites": [["Ca", "2a", 0, 0, 0], ["Ca", "4i", 0, 0.2017, 0], ["Ca", "4i", 0, 0.3994, 0], ["Ca", "4j", 0, 0.0992, 0.5], ["Sn", "2c", 0.5, 0, 0.5], ["Ge", "4j", 0, 0.2853, 0.5], ["N", "4i", 0, 0.1062, 0]], "relaxed_in": "r²SCAN", "starting_structure": "a calculated one from the Open Quantum Materials Database"}, "ground_state": {"method": "r²SCAN", "program": "our DFT code", "energy_above_hull_meV_per_atom": 13, "magnetic_order": "none"}, "run_times": {"this_property": ["Our DFT code, r²SCAN single point with Bader charges (12 atoms, 384 k-points): 11 s on 16 vCPUs (AMD EPYC)."]}}